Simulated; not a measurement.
{"formula": "Fe9ZnSi2", "space_group": "I4/mmm", "property": "magnetic moments under pressure", "method": {"name": "r²SCAN, from cells of slightly less and more volume with the shape and atoms relaxed, at 0 K", "program": "dft", "known_error": "In our tests of r²SCAN on three strongly magnetic metals, the net moment's fall with pressure was within 12% of the measured one in two of them, but three times too small in YFe₂, and in 29 crystals whose d ln m/d ln V was 1 or more, another meta-GGA found no magnetic order in half, and typically differed by a factor of two in the rest."}, "notes": ["The remaining notes are on the crystal's structure and ground state.", "r²SCAN puts the magnetic metals Cr, Fe and Co too low in energy beside many of their compounds, so one that has been made can seem unstable, most of all where that element is among its competing phases.", "r²SCAN can give a metal moments that are too large, or that the real one lacks, and can choose the wrong order."], "caution": "Some of these results are doubtful; see the notes after them.", "structure": {"cell": {"a": 3.828, "c": 18.911}, "sites": [["Fe", "2a", 0, 0, 0], ["Fe", "4d", 0, 0.5, 0.25], ["Fe", "4e", 0, 0, 0.329], ["Fe", "8g", 0, 0.5, 0.0871], ["Zn", "2b", 0, 0, 0.5], ["Si", "4e", 0, 0, 0.1703]], "relaxed_in": "r²SCAN", "starting_structure": "a calculated one, made by putting other elements into a structure from the Materials Project or the Crystallography Open Database and relaxing it with the learned potential PET-OMat"}, "values": {"log_moment_slope_with_log_volume": 1.03, "hydrostatic_bulk_modulus_GPa": 159}, "ground_state": {"method": "r²SCAN", "program": "dft", "energy_above_hull_meV_per_atom": 36, "magnetic_order": "ferromagnetic"}, "notes_on_the_results": {"notes": ["With 2% less and more volume (steps of 0.02 in ln V), and the shape and atoms relaxed, in the same magnetic order, the pressure changes by +3.36 and −3.01 GPa, which is a bulk modulus of 159 GPa. Each 1% of volume changes a by 0.11% and c by 0.78%.", "The integral of the spin density's size, which is 2.02 μB per atom, changes by −2.00% when squeezed and by +2.12% when stretched, so d ln m/d ln V is 1.03. The net moment changes by −0.437 and +0.465 μB per formula unit.", "Its elastic constants didn't settle whether the structure is mechanically stable, and these results are for it with its symmetry kept."]}, "run_times": {"this_property": ["r²SCAN relaxation in a fixed cell, 7 runs (12 atoms, 675 k-points, spin-polarised): from 15 s (3 steps) to 56 s (4 steps) on 16 vCPUs, summing to 3.7 min."]}}